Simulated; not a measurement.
{"formula": "Sr3Au3Al2", "space_group": "Cmcm", "property": "Bader charges", "method": {"name": "r²SCAN, with Bader's analysis of the density", "program": "our DFT code", "known_error": "In our tests on over 100 crystals, our DFT code's and VASP's mean charges of an element differed by 0.01 e in the median, and by about 0.3 e at most, in perchlorates, where our DFT code's match a calculation with all the electrons."}, "notes": ["A Bader charge is not an oxidation state: in a salt it's usually smaller, and in an alloy it also counts how the atoms share the space.", "Our own script averages the atoms' charges, and gives any maximum of the density on a bond between two like atoms of a non-metal or metalloid to those atoms.", "Electrons between the atoms, as in an electride, count as an atom's unless the density has a maximum there.", "The values leave out spin–orbit coupling."], "structure": {"cell": {"a": 4.605, "b": 11.757, "c": 15.242}, "sites": [["Sr", "4c", 0, 0.1278, 0.25], ["Sr", "8f", 0, 0.4213, 0.107], ["Au", "4c", 0, 0.8127, 0.25], ["Au", "8f", 0, 0.1282, 0.0423], ["Al", "8f", 0, 0.2846, 0.5872]], "relaxed_in": "r²SCAN", "starting_structure": "a calculated one from the Alexandria database"}, "values": {"mean_charges_e": {"Sr": 1.34, "Au": -2.08, "Al": 1.12}, "mean_basin_volumes_Å3": {"Sr": 20.8, "Au": 38.5, "Al": 14.3}}, "ground_state": {"method": "r²SCAN", "program": "our DFT code", "energy_above_hull_meV_per_atom": 32, "magnetic_order": "none"}, "run_times": {"this_property": ["Our DFT code, r²SCAN single point with Bader charges (16 atoms, 288 k-points): 22 s on 16 vCPUs (AMD EPYC)."]}}